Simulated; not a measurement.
{"formula": "K2Hg(CN)4", "space_group": "Fd-3m", "property": "the elastic constants, and the bulk, shear and Young's moduli", "method": {"name": "small strains, starting from the crystal as relaxed in r²SCAN", "program": "our DFT code", "run_in": "r²SCAN", "as_run": ["Our DFT code strained the relaxed crystal, in r²SCAN."], "in_general": "The cell is strained slightly along each independent direction, its atoms are relaxed, and the elastic constants are read from the stresses, in the ground state's own method and magnetic order. The moduli are Hill's means for a dense polycrystal at 0 K. They say how a perfect crystal gives at first, and nothing of when it yields or breaks. Our DFT code, VASP or ABINIT gives the forces and stresses, and our own scripts fit the constants to them. Outside our DFT code they also relax the atoms, and they correct VASP's stress for its cutoff."}, "notes": ["Our DFT code strained the relaxed crystal, in r²SCAN."], "structure": {"origin_choice": 2, "cell": {"a": 12.821}, "sites": [["K", "16c", 0, 0, 0], ["Hg", "8b", 0.375, 0.375, 0.375], ["C", "32e", 0.2764, 0.2764, 0.2764], ["N", "32e", 0.2241, 0.2241, 0.2241]], "relaxed_in": "r²SCAN", "starting_structure": "a calculated one from the Materials Project"}, "values": {"bulk_modulus_in_GPa": 17, "shear_modulus_in_GPa": 3, "Young's_modulus_in_GPa": 8}, "notes_on_the_results": {"notes": ["Elastic constants in GPa (atoms relaxed under strains of about 1%): C₁₁ = 22.3, C₁₂ = 14.7, C₄₄ = 2.1.", "A polycrystal, by Hill's mean: bulk modulus 17.2 GPa, shear modulus 2.7 GPa, Young's modulus 7.6 GPa, Poisson's ratio 0.43."]}, "run_times": {"this_calculation": ["Our DFT code, r²SCAN relaxation in a fixed cell for the elastic constants, 3 runs (22 atoms, 4×4×4 k-mesh): from 12 s to 17 s (both of those: 5 steps) on 16 vCPUs, summing to 42 s."]}}